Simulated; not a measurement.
{"formula": "C5H8N6O", "space_group": "P-1", "property": "band gap", "method": {"name": "HSE06, without phonons or spin–orbit coupling, but for the values that name the coupling", "program": "dft", "known_error": "In our tests on crystals of molecules or rare-gas atoms, HSE06's gap was 2 to 4.6 eV narrower than our G₀W₀'s and 3.8 narrower than one measured band gap, though 0.3 above one edge of absorption."}, "notes": ["HSE06's band edges were sought on its k-mesh, at points where the ground state's bands lie at or near their edges, and where its own levels pointed to a narrower gap. So a place that symmetry doesn't fix is usually taken from those bands, and is only rough.", "Coordinates of k are in the reciprocal axes of the conventional cell."], "caution": "The crystal's structure or ground state is in some doubt; see the notes after the results.", "structure": {"cell": {"a": 7.133, "b": 6.807, "c": 7.424, "alpha": 98.71, "beta": 96.86, "gamma": 104.2}, "sites": [["C", "2i", 0.0187, 0.243, 0.4542], ["C", "2i", 0.0906, 0.7545, 0.3997], ["C", "2i", 0.1373, 0.2036, 0.2051], ["C", "2i", 0.1878, 0.4655, 0.7899], ["C", "2i", 0.2142, 0.3554, 0.4961], ["H", "2i", 0.156, 0.1595, 0.0638], ["H", "2i", 0.1718, 0.5967, 0.0498], ["H", "2i", 0.2664, 1.0143, 0.8024], ["H", "2i", 0.3436, 0.9469, 0.5474], ["H", "2i", 0.3524, 0.8683, 0.3138], ["H", "2i", 0.3938, 0.6857, 0.9771], ["H", "2i", 0.3798, 0.2301, 0.772], ["H", "2i", 0.4309, 0.3936, 0.3185], ["O", "2i", 0.401, 0.1051, 0.8087], ["N", "2i", 0.0024, 0.6413, 0.2338], ["N", "2i", 0.027, 0.852, 0.7295], ["N", "2i", 0.267, 0.5735, 0.9612], ["N", "2i", 0.2794, 0.8589, 0.4224], ["N", "2i", 0.288, 0.3283, 0.3356], ["N", "2i", 0.3081, 0.4665, 0.6619]], "relaxed_in": "r²SCAN+rVV10", "starting_structure": "a measured one from the Crystallography Open Database"}, "values": {"band_gap_eV": 4.16, "gap_type": "indirect", "valence_top_at": "zone-boundary point k = (0, 0.5, −0.5)", "conduction_bottom_at": "near k = (0.05, 0.12, 0.2)", "least_direct_gap_eV": 4.23, "least_direct_gap_at": "near k = (0.03, 0.07, 0.36)", "band_gap_with_spin_orbit_eV": 4.16}, "ground_state": {"method": "r²SCAN+rVV10", "program": "dft", "energy_above_hull_meV_per_atom": 79, "band_gap_eV": 3.36, "magnetic_order": "none"}, "notes_on_the_results": {"notes": ["Spin–orbit coupling doesn't change the gap in r²SCAN on this structure, and so is taken not to change HSE06's.", "The remaining notes are on the crystal's structure and ground state.", "Learned potentials relaxed some other structures of this formula and put them higher, and DFT didn't calculate them, so one may still be lower."]}, "run_times": {"this_property": ["HSE06 single point with band energies (40 atoms, 18 k-points, bands at 9 k-points): 19 s on 16 vCPUs (AMD EPYC).", "r²SCAN single point, 2 runs (40 atoms): 5 s (36 k-points) and 13 s (144 k-points) on 16 vCPUs (AMD EPYC).", "r²SCAN single point with band energies, 3 runs (40 atoms, 36 k-points): from 9 s (bands at 52 k-points) to 20 s (bands at 30 k-points) on 16 vCPUs, summing to 40 s.", "r²SCAN+SOC single point with band energies (40 atoms, 36 k-points, with a search for the band edges over many further k-points): 15 s on 16 vCPUs (AMD EPYC).", "Together these used 25 vCPU-minutes.", "Of these, the runs added for a study of the band edges with spin–orbit coupling (methods run: r²SCAN, r²SCAN+SOC) used 19 vCPU-minutes.", "A calculation may also rest on runs that weren't added for it."]}}